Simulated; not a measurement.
{"formula": "Mg5NiO6", "space_group": "C2/m", "property": "dielectric response", "method": {"name": "r²SCAN+U (U = 2.4 eV on Ni) finite displacements for the vibrations and the Born charges, by forces and Berry phases, and HSE06 perturbation theory for the electronic permittivity, at 0 K, in its magnetic order", "program": "dft", "known_error": "In our tests of this method on magnetic insulators in which HSE06 gave a value, most of them with a U, the electronic permittivity was typically 5% from the measured one (12 crystals, whose mean errors reached 10%), and the static one typically 7% (15, many measured at room temperature, whose mean errors reached 21%)."}, "notes": ["The indices and the reflectance, at normal incidence, hold well below the gap and above the vibrations, and the polarisability is by Clausius and Mossotti's relation. A single permittivity is a mean over directions, and the single index and the reflectance follow from the mean electronic permittivity. The principal indices are listed lowest first, and the birefringence is their spread.", "Tensors have x along a and y in the plane of a and b, and a Born tensor is that of the atom at its site's listed position, with a row for each direction of the field. An element's sites are numbered in the structure's order.", "The listed frequencies are harmonic, at Γ and transverse, with each degenerate set given once. Stability away from Γ wasn't calculated.", "The remaining notes are on the crystal's structure and ground state.", "In our tests on oxides of divalent Mn or Ni, the gap in r²SCAN with a U was mostly too narrow, by up to 1.8 eV.", "r²SCAN+U can choose the wrong magnetic order, or give one to a crystal that really has none."], "caution": "Some of these results are doubtful; see the notes after them.", "values": {"static_permittivity": 9.79, "electronic_permittivity": 3.24, "ionic_permittivity": 6.55, "refractive_index": 1.8, "principal_refractive_indices": [1.799, 1.801, 1.801], "birefringence": 0.002, "reflectance_below_the_gap": 0.082, "electronic_polarisability_Å3_per_formula_unit": 11.3, "static_permittivity_tensor": [[9.77, 0, 0.03], [0, 9.8, 0], [0.03, 0, 9.8]], "electronic_permittivity_tensor": [[3.24, 0, 0], [0, 3.24, 0], [0, 0, 3.24]], "born_charges_e": [{"site": "Mg1", "mean": 2.05, "tensor": [[2.14, 0, 0.01], [0, 1.85, 0], [-0.01, 0, 2.17]]}, {"site": "Mg2", "mean": 2.06, "tensor": [[1.92, 0, 0], [0, 2.07, 0], [0, 0, 2.17]]}, {"site": "Mg3", "mean": 1.98, "tensor": [[2.06, 0, 0], [0, 2.06, 0], [0, 0, 1.82]]}, {"site": "Ni", "mean": 1.83, "tensor": [[1.84, 0, -0.01], [0, 1.84, 0], [0.01, 0, 1.8]]}, {"site": "O1", "mean": -1.98, "tensor": [[-2.1, 0, 0.18], [0, -1.86, 0], [0.17, 0, -1.98]]}, {"site": "O2", "mean": -2.0, "tensor": [[-1.94, 0.13, -0.09], [0.09, -2.06, 0.15], [-0.09, 0.15, -2.0]]}], "infrared_active_frequencies_cm-1": [237, 243, 244, 281, 306, 344, 394, 397, 402, 406, 406, 411, 416, 467, 496, 514, 523, 530], "permittivity_that_each_adds": [0.01, 0.01, 0.01, 0.0, 0.0, 0.01, 0.92, 0.69, 0.77, 1.54, 1.27, 1.1, 0.21, 0.0, 0.0, 0.0, 0.01, 0.0], "other_optical_frequencies_cm-1": [293, 310, 353, 367, 367, 380, 406, 421, 427, 438, 482, 504, 520, 535, 579], "highest_polar_longitudinal_frequency_cm-1": 703}, "structure": {"cell": {"a": 5.143, "b": 8.908, "c": 5.142, "beta": 109.47}, "sites": [["Mg", "2a", 0, 0, 0], ["Mg", "4g", 0, 0.3349, 0], ["Mg", "4h", 0, 0.1669, 0.5], ["Ni", "2d", 0, 0.5, 0.5], ["O", "4i", 0.2484, 0, 0.7515], ["O", "8j", 0.2485, 0.1676, 0.2486]], "relaxed_in": "r²SCAN+U (U = 2.4 eV on Ni)", "starting_structure": "a calculated one from the Alexandria database"}, "ground_state": {"method": "r²SCAN+U", "program": "dft", "energy_above_hull_meV_per_atom": 4, "magnetic_order": "antiferromagnetic"}, "notes_on_the_results": {"notes": ["Perturbation theory here doesn't take r²SCAN with spin, so the electronic permittivity is HSE06's, on the same structure. The field's k-mesh was a little too coarse. So HSE06's response is corrected by half of the change that PBEsol+U shows from that mesh to a converged one, since HSE06's electronic permittivity changed by about that share in our tests. Uncorrected, the mean electronic permittivity is 3.22.", "Of the 6.55 that the ions add to the mean permittivity, 1.54 comes from the vibration at 406 cm⁻¹ (kinetic energy 58% O and 40% Mg), 1.27 from that at 406 cm⁻¹ (60% Mg and 40% O) and 1.10 from that at 411 cm⁻¹ (57% Mg and 42% O). The lowest vibration that adds 0.1 or more is at 394 cm⁻¹ (80% O and 16% Mg), and adds 0.92. The polar vibrations' mean frequency, weighted by what each adds and taken over inverse squares, is 404 cm⁻¹.", "The lowest optical vibration's kinetic energy is 67% Ni and 29% Mg, and the highest one's 100% O.", "The structure's symmetry forbids piezoelectricity.", "For comparison, the crystal was relaxed again and calculated wholly in PBEsol, with a U of 6.2 eV on Ni. Its volume there is 0.5% larger. That gives a mean electronic permittivity of 3.56 and a static one of 10.4, with the lowest vibration at 231 cm⁻¹. That relaxation, and any run in PBEsol with phonons or Berry phases, count in this record's times, but not in its values."]}, "run_times": {"this_property": ["r²SCAN+U finite-difference Γ-point phonons with their ground state (24 atoms, 45 k-points, spin-polarised): 21 min on 16 vCPUs (AMD EPYC).", "r²SCAN+U single point with Berry-phase polarisation, 21 runs (24 atoms, 75 k-points, spin-polarised): 46 s to 3.8 min each on 16 vCPUs, summing to 37 min.", "HSE06 single point (24 atoms, 12 k-points, spin-polarised): 16 s on 16 vCPUs (AMD EPYC).", "HSE06 DFPT permittivity and Born charges with their ground state (24 atoms, 12 k-points, spin-polarised): 15 min on 16 vCPUs (AMD EPYC).", "PBEsol+U single point (24 atoms, 45 k-points, spin-polarised): 13 s on 4 vCPUs (AMD EPYC).", "PBEsol+U single point, 2 runs (24 atoms, spin-polarised): 13 s (245 k-points) and 15 s (196 k-points) on 16 vCPUs (AMD EPYC).", "PBEsol+U single point with band energies, 6 runs (24 atoms, spin-polarised): from 16 s (196 k-points, bands at 44 k-points) to 26 s (196 k-points, bands at 74 k-points) on 16 vCPUs (AMD EPYC), summing to 2.0 min.", "PBEsol+U DFPT permittivity and Born charges with their ground state, 2 runs (24 atoms, spin-polarised): 57 s (12 k-points) and 3.2 min (45 k-points, 96-point k-mesh for the field's response in a reduced basis) on 16 vCPUs (AMD EPYC).", "PBEsol+U relaxation (24 atoms, 45 k-points, spin-polarised, 5 steps): 9 s on 16 vCPUs (AMD EPYC).", "PBEsol+U DFPT Γ-point phonons, permittivity and Born charges with their ground state (24 atoms, 45 k-points, 96-point k-mesh for the field's response in a reduced basis, spin-polarised): 13 min on 16 vCPUs (AMD EPYC).", "Together these used 25 vCPU-hours."]}}